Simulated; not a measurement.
{"formula": "Sr5AgO6", "space_group": "C2/m", "property": "band gap", "method": {"name": "HSE06, without phonons or spin–orbit coupling", "program": "dft", "known_error": "We have no test on such magnets, and in our tests on 44 magnetic insulators of 3d metals HSE06 missed the measured gap by 0.7 eV on average."}, "notes": ["Whether the gap is direct is judged in the zone of the magnetic cell, which is twice as large as the crystal's primitive cell and folds its bands.", "The remaining notes are on the crystal's structure and ground state.", "r²SCAN can choose the wrong magnetic order, or give one to a crystal that really has none."], "caution": "The crystal's structure or ground state is in some doubt; see the notes after the results.", "structure": {"cell": {"a": 6.353, "b": 10.61, "c": 6.352, "beta": 112.22}, "sites": [["Ag", "2a", 0, 0, 0], ["Sr", "2d", 0, 0.5, 0.5], ["Sr", "4g", 0, 0.3361, 0], ["Sr", "4h", 0, 0.1616, 0.5], ["O", "4i", 0.2633, 0, 0.7289], ["O", "8j", 0.2371, 0.1623, 0.2406]], "relaxed_in": "r²SCAN", "starting_structure": "a calculated one from the Alexandria database"}, "values": {"band_gap_eV": 1.5, "gap_type": "indirect, but nearly direct", "least_direct_gap_eV": 1.52, "sizes_of_the_largest_moments_within_atomic_spheres_μB": {"Ag": 0.35, "O": 0.18}}, "ground_state": {"method": "r²SCAN", "program": "dft", "energy_above_hull_meV_per_atom": 78, "band_gap_eV": 0.6, "magnetic_order": "antiferromagnetic", "kind_of_order_is_decided_in_this_method": false}, "notes_on_the_results": {"notes": ["The remaining notes are on the crystal's structure and ground state.", "The magnetic order is undecided, since the lowest states are too close to rank with confidence.", "The gap depends on the order: in r²SCAN and on the same k-points, another state, with a net moment of 1.0 μB per formula unit, has a gap that is 0.14 eV narrower."]}, "run_times": {"this_property": ["HSE06 single point with band energies (24 atoms, 24 k-points, bands at 4 k-points, spin-polarised): 54 s on 16 vCPUs (AMD EPYC)."]}}